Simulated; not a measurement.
{"formula": "SrGa2S4", "space_group": "Fddd", "property": "the electronic and static permittivities, Born charges and optical vibrations at Γ", "method": {"name": "the dielectric response, starting from the crystal as relaxed in HSEsol", "program": "our DFT code", "run_in": "HSEsol", "by_quantity": ["birefringence: HSEsol, of the electrons alone, at long wavelengths; in size", "refractive index: HSEsol, of the electrons alone, at long wavelengths"], "in_general": "Perturbation theory gives the electronic permittivity and, except in most magnets, the Born charges. Where it can't take the ground state's functional, another stands in. Harmonic vibrations give the ions' part. Against measurements, r²SCAN's electronic permittivity was typically 5% off (HSE06's 2%), at worst 31% high or 66% low, and the top frequency 3%. Across 120 crystals, r²SCAN's static permittivity was typically 4% off below 20, and 21% above. Our DFT code gives the electrons' response and force constants. A repeat uses VASP. Our own scripts take slopes where runs give only forces or Berry phases, impose symmetry and sum rules, find the modes, and apply Gonze and Lee's formulas.", "caveats": ["Our DFT code calculated the response to a field and the vibrations at Γ by perturbation theory in HSEsol, for the relaxed crystal. The force constants come from a coarser k-mesh than usual, and are corrected by the change that r²SCAN shows between the two. The field's k-mesh was a little too coarse. So the response is corrected by two thirds of the change that r²SCAN shows from that mesh to a converged one, since HSE06's electronic permittivity changed by about that share in our tests.", "Those differ slightly, which adds to the error of any difference between the runs, and can by itself fail a check."]}, "structure": {"origin_choice": 2, "cell": {"a": 12.134, "b": 20.369, "c": 20.769}, "sites": [["Sr", "8a", 0.125, 0.125, 0.125], ["Sr", "8b", 0.125, 0.125, 0.625], ["Sr", "16g", 0.125, 0.125, 0.3732], ["Ga", "32h", 0.0858, 0.3039, 0.2498], ["Ga", "32h", 0.1237, 0.2625, 0.7506], ["S", "32h", 0.0011, 0, 0.9175], ["S", "32h", 0.0013, 0.2503, 0.6678], ["S", "32h", 0.0043, 0.3447, 0.499], ["S", "32h", 0.0153, 0.0785, 0.7511]], "relaxed_in": "HSEsol", "starting_structure": "a calculated one from the Materials Project"}, "values": {"electronic_permittivity": 4.84, "static_permittivity": 8.5, "refractive_index": 2.2, "birefringence": 0.209, "lowest_optical_vibration_at_Γ_in_cm⁻¹": 58, "highest_vibration_at_Γ_without_the_longitudinal_shift_in_cm⁻¹": 419, "highest_vibration_at_Γ_with_the_longitudinal_shift_in_cm⁻¹": 419}, "notes_on_the_results": {"notes": ["Our DFT code calculated the response to a field and the vibrations at Γ by perturbation theory in HSEsol, for the relaxed crystal. The force constants come from a coarser k-mesh than usual, and are corrected by the change that r²SCAN shows between the two. The field's k-mesh was a little too coarse. So the response is corrected by two thirds of the change that r²SCAN shows from that mesh to a converged one, since HSE06's electronic permittivity changed by about that share in our tests. Uncorrected, its mean is 4.76.", "Electronic permittivity ε∞, with the ions held: 5.28 along a, 4.87 along b and 4.37 along c, with a mean of 4.84. Well below the gap and above the vibrations, the mean gives a refractive index of 2.200, and the birefringence is 0.209.", "Born charges in e, as means over directions, with their range over an element's sites: Sr +2.52 to +2.54, Ga +2.53 to +2.59, S −1.96 to −1.87.", "Static permittivity, with the ions free and the cell held: 9.07 along a, 8.98 along b and 7.49 along c, with a mean of 8.51. Of the 3.67 that the ions add to the mean, 0.50 comes from the vibration at 216 cm⁻¹ (kinetic energy 77% S and 15% Ga) and 0.46 from that at 199 cm⁻¹ (81% S and 14% Sr). The lowest vibration that adds 0.1 or more is at 91 cm⁻¹ (36% Sr, 33% S and 31% Ga), and adds 0.10. The polar vibrations' mean frequency, weighted by what each adds and taken over inverse squares, is 174 cm⁻¹. That leaves out those under 91 cm⁻¹, which together add only 0.04.", "Optical vibrations at Γ, without the longitudinal shift, run from 58 to 419 cm⁻¹, and number 165. The lowest one's kinetic energy is 59% Ga and 39% S, and the highest one's 70% S and 30% Ga. With the field that a long polar wave brings, the polar vibrations reach 418 cm⁻¹ at most, so the highest frequency is still the 419 of one that isn't polar."]}, "run_times": {"this_calculation": ["Our DFT code, HSEsol DFPT Γ-point phonons with their ground state (56 atoms, 4 k-points): 1.7 h on 32 vCPUs (AMD EPYC).", "Our DFT code, r²SCAN DFPT Γ-point phonons with their ground state, 2 runs (56 atoms): 2.9 min (2×2×2 k-mesh) and 3.0 min (4 k-points) on 16 vCPUs (AMD EPYC).", "Our DFT code, HSEsol single point (56 atoms, 3 k-points): 3.2 min on 16 vCPUs (AMD EPYC).", "Our DFT code, HSEsol DFPT permittivity and Born charges with their ground state (56 atoms, 3 k-points): 31 min on 32 vCPUs (Intel Xeon).", "Our DFT code, r²SCAN DFPT permittivity and Born charges with their ground state (56 atoms, 3 k-points): 3.4 min on 16 vCPUs (AMD EPYC).", "Our DFT code, r²SCAN DFPT permittivity and Born charges with their ground state (56 atoms, 2×2×2 k-mesh, 2×2×2 k-mesh for the density and further k-points of its own for the field's response): 60 s on 16 vCPUs (AMD EPYC).", "Together these used 76 vCPU-hours."]}}